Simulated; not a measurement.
{"formula": "Ca3Cr2Si3O12", "space_group": "Ia-3d", "property": "relaxed structure and ground state", "method": {"name": "optB86b-vdW", "program": "VASP 6.6.1", "in_general": "The crystal is relaxed with density functional theory in VASP, a plane-wave PAW code, using optB86b-vdW, a nonlocal van der Waals functional, with spin. DFT starts from a learned potential's guess (PET-MAD or PET-OMat) where that lies near the starting structure, and from the starting structure too where the guess goes far. A few collinear magnetic orders are tried wherever a moment survives, and the relaxation keeps the starting symmetry unless such an order lowers it. All this is at 0 K, for perfectly ordered crystals, without zero-point energy, spin–orbit coupling or a Hubbard U. VASP gives the energies, forces and stresses, and our own optimiser moves the atoms and the cell, with the stress corrected for the finite cutoff.", "caveats": ["This functional's exchange is a GGA's, which makes a magnetic insulator's gap far too narrow, or closes it. In our test rev-vdW-DF2 gave NiCl₂ 1.0 eV, where HSE06 gave 4.2."]}, "notes": ["This functional's exchange is a GGA's, which makes a magnetic insulator's gap far too narrow, or closes it. In our test rev-vdW-DF2 gave NiCl₂ 1.0 eV, where HSE06 gave 4.2."], "values": {"volume_Å3_per_atom": 10.86, "density_g_per_cm3": 3.83, "formation_energy_eV_per_atom": -2.945, "band_gap_eV": 2.27, "least_direct_gap_eV": 2.29, "magnetic_order": "antiferromagnetic", "net_spin_moment_μB_per_formula_unit": 0.0, "largest_atomic_spin_moment_μB": 2.39}, "structure": {"cell": {"a": 12.022}, "sites": [["Ca", "24c", 0.125, 0, 0.25], ["Cr", "16a", 0, 0, 0], ["Si", "24d", 0.375, 0, 0.25], ["O", "96h", 0.0387, 0.0486, 0.6542]], "relaxed_in": "optB86b-vdW", "starting_structure": "a measured one from the Crystallography Open Database", "before_relaxation": {"space_group": "Ia-3d", "cell": {"a": 11.997}, "sites": [["Ca", "24c", 0.125, 0, 0.25], ["Cr", "16a", 0, 0, 0], ["Si", "24d", 0.375, 0, 0.25], ["O", "96h", 0.0392, 0.0477, 0.6543]]}}, "measured": ["Measured at an unlisted temperature: a = 11.997 Å (Andrut and Wildner, Physics and Chemistry of Minerals, 2002; COD 9007149). The relaxed volume is 0.6% larger. In the measured cell, the relaxed fractional coordinates put every atom within 0.02 Å of its measured place."], "notes_on_the_results": {"notes": ["Relaxed Ca₃Cr₂Si₃O₁₂: space group Ia-3d, 80 atoms in the primitive cell, 10.86 Å³ per atom, 3.83 g/cm³", "Neighbours: Ca has 8 O (4 at 2.35 and 4 at 2.49 Å). Cr has 6 O at 2.00 Å [CrO₆ octahedron]. Si has 4 O at 1.66 Å [SiO₄ tetrahedron, angles 102 to 113°]. O has 1 Si at 1.66 Å, 1 Cr at 2.00 Å (Si–O–Cr 133°) and 2 Ca at 2.35 and 2.49 Å. The shortest Ca–Si distance is 3.01 Å, Ca–Cr 3.36 Å, Cr–Si 3.36 Å, Ca–Ca 3.68 Å and Si–Si 3.68 Å.", "Formation energy: −2.945 eV per atom, from fcc Ca (space group Fm-3m), antiferromagnetic bcc Cr (space group Im-3m), Si (space group Fd-3m) and O₂ molecules.", "Magnetism: antiferromagnetic, with no net moment. Spins are opposed in all of the Cr–Cr pairs at 5.21 Å and in none at 6.01 Å. The spins form alternating (100) layers, 3.0 Å apart. The moments within atomic spheres, whose radii are about 0.4 of each atom's shortest bond and so grow with it, are Cr ±2.39 μB. A doubled cell would be over our limit of 80 atoms, so spins that are one cell apart were parallel in every start.", "This is the lowest state found from five collinear starts. On the structure relaxed from parallel spins, rougher runs with fewer k-points give the states these energies in meV per Cr, by the share of Cr–Cr pairs that are opposed: this order (all at 5.21 Å), −3.3; parallel, 0; half at 5.21 Å, +0.4; no moments, +1870. With the full k-points, and relaxed only where that promised a gain, this state lies 3.3 meV per Cr below parallel spins. Relaxing this order promised next to no gain, so its structure is the one to which the parallel start relaxed. In the list, the state at +1870 is a metal.", "Band gap (optB86b-vdW): 2.27 eV, indirect, from H to a point near k = (0.34, 0, 0). The least direct gap is 2.29 eV, at a point near k = (0.67, 0, 0). Here k is in the reciprocal axes of the conventional cell."]}, "run_times": {"this_calculation": ["The learned potential PET-OMat, first guess at the structure, which DFT may not use (80 atoms): 15 s on 4 vCPUs (Intel Xeon).", "VASP, optB86b-vdW single point, 8 runs (80 atoms): from 4.4 min (2×2×2 k-mesh, light settings) to 14 min (3×3×3 k-mesh, spin-polarised) on 32 vCPUs, summing to 82 min.", "The learned potential PET-OMat, finite-difference Hessian to precondition DFT's relaxation (80 atoms): 10 s on 4 vCPUs (Intel Xeon).", "VASP, optB86b-vdW relaxation (80 atoms, 2×2×2 k-mesh, spin-polarised, 3 steps): 28 min on 32 vCPUs (AMD EPYC).", "VASP, optB86b-vdW single point with band energies (80 atoms, 3×3×3 k-mesh, bands at 21 k-points, spin-polarised): 71 min on 32 vCPUs (Intel Xeon).", "Together these used 97 vCPU-hours."]}}